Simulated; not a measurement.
{"series": "F, at the dangling bond that H160 leaves in a stack of Si₃N₄ on the polar faces of Al₀.₂₅Ga₀.₇₅N, and in stacks of the same bonding, by the channel's share of Al", "what_changes": "the channel's share of Al", "about": "These values are gathered from the members' own records, and the series may have further members that aren't given here. A pair of members is compared in the methods that have both. The methods disagree on it if two put it in opposite orders, each by more than any stated margin, and it's otherwise too close to tell if one is within that margin. Signs are counted likewise. A percentage is null where the mean size is within the margin. Agreement between methods doesn't show that they're right.", "quantities": [{"quantity": "the binding energy against the free atoms or radicals, in eV, with the Fermi level at mid-gap in the material that each member names", "methods_and_checks": [{"for": ["0%: a dangling bond on Ga, backed by three N, with GaN"], "about": "Plane-wave PAW DFT, with waves that fade out about a cutoff of 510 eV and end at 561, the one k-point (¼, ¼, ¼) and 0.01 eV of Gaussian smearing. The meta-GGA r²SCAN and the screened hybrid HSE06 each relaxed all the atoms, at a fixed lattice. The learned potential PET-MAD proposed the forms. Each defect is in its lowest held charge, and a group such as OH is whole unless a note says otherwise. A layer's band edges are calculated apart, in the same functional on a k-mesh, and lined up by the potential at its inner atoms. They are the bulk material's, and lack a thin layer's confinement, though a monolayer's are those of the lone sheet. A crystal's have r²SCAN's shift from spin–orbit coupling, which nothing else has, and a glass's lie in the tails of its bands. Against 10 measured activation energies of H₂'s reaction with dangling bonds and of the H's loss, with zero-point terms, HSE06 was 0.35 eV off on average (16% of their size). That missed our marks, but beat predicting no change between like cases. The others' mean misses were: HISS 0.36 eV (17%), r²SCAN 0.39 eV (18%). At the Si and Ge of a channel, its barriers counted from H₂ in the gas were on average 0.33 eV too low (21%), and its energies to free an H atom 0.48 eV too high (18%). Some of the measured barriers count from H₂ dissolved in the oxide, which could move that first error by 0.1 eV (6%) either way. Those are all in Si, SiGe, SiC or SiO₂, and no other material's, passivant's or step's energy was checked. r²SCAN's anharmonic X–H stretches were on average 2.6% from 12 measured ones, some of them on free surfaces. That failed our check, as it did no better between like cases than predicting no change. Against 10 measured levels of dangling bonds at Si and SiC under SiO₂, HSE06 was 0.58 eV off on average (28% of the gap). That failed our check, as it did no better between like cases than predicting no change. On Si its +1/0 levels were on average 0.31 eV too low (28%), and its 0/−1 levels 0.13 eV too high (12%). On SiC those of a C adatom over a second-layer C, which may not be the measured centre, were 2.01 eV too high (62%). On the hollow site, which was tried afterwards, its +1/0 level was 0.43 eV too low (13%), and its 0/−1 level 0.92 eV too high (28%). Against 46 measured levels of main-group defects in bulk crystals, placed in the middle of such stacks' channels, HSE06 gave a value for 43, and was 0.13 eV off on average (7% of the gap). That missed our marks, but beat predicting no change between like cases. Against 24 measured levels of transition metals placed likewise, HSE06 was 0.18 eV off on average (13% of the gap). That passed our check. Against 9 measured levels in insulators, which are less surely assigned, HSE06 gave a value for 7, and was 0.54 eV off on average (8% of the insulator's calculated gap), mostly too low. That missed our marks, but beat predicting no change between like cases. Against 36 measured valence offsets at insulators, HSE06 was 0.73 eV off on average (36% of their size), mostly too low. That missed our marks, but beat predicting no change between like cases. HSE06's isotropic hyperfine couplings were a median of 22% from 9 measured ones. That missed our marks, but beat predicting no change between like cases. For Si₃N₄ on the polar faces of GaN, the HSE06 barrier for holes from amorphous Si₃N₄ into GaN, at its (0001) face, is 0.10 eV (23%) over the median of 4 laboratories' measurements, which span 1.6 eV. For Si₃N₄ on the polar faces of GaN, the HSE06 barrier for holes from GaN into amorphous Si₃N₄, at its (000-1) face, is 0.51 eV (11% of the latter layer's calculated gap) under the median of 2 laboratories' measurements. At the nitride's K centre (a dangling bond on Si with three N behind it), HSE06 had the neutral's spin on that Si, as measured, at 6 of 6 sites, and the measured negative U at 2 of 6 sites (with no value at 1). The mean of its two levels was 1.22 eV too low (27% of the gap). This is no independent check. "}, {"for": ["25%: a dangling bond on Ga, backed by three N, with Al₀.₂₅Ga₀.₇₅N"], "about": "Plane-wave PAW DFT, with waves that fade out about a cutoff of 510 eV and end at 561, the one k-point (¼, ¼, ¼) and 0.01 eV of Gaussian smearing. The meta-GGA r²SCAN and the screened hybrid HSE06 each relaxed all the atoms, at a fixed lattice. The learned potential PET-MAD proposed the forms. Each defect is in its lowest held charge, and a group such as OH is whole unless a note says otherwise. A layer's band edges are calculated apart, in the same functional on a k-mesh, and lined up by the potential at its inner atoms. They are the bulk material's, and lack a thin layer's confinement, though a monolayer's are those of the lone sheet. A crystal's have r²SCAN's shift from spin–orbit coupling, which nothing else has, and a glass's lie in the tails of its bands. Against 10 measured activation energies of H₂'s reaction with dangling bonds and of the H's loss, with zero-point terms, HSE06 was 0.35 eV off on average (16% of their size). That missed our marks, but beat predicting no change between like cases. The others' mean misses were: HISS 0.36 eV (17%), r²SCAN 0.39 eV (18%). At the Si and Ge of a channel, its barriers counted from H₂ in the gas were on average 0.33 eV too low (21%), and its energies to free an H atom 0.48 eV too high (18%). Some of the measured barriers count from H₂ dissolved in the oxide, which could move that first error by 0.1 eV (6%) either way. Those are all in Si, SiGe, SiC or SiO₂, and no other material's, passivant's or step's energy was checked. r²SCAN's anharmonic X–H stretches were on average 2.6% from 12 measured ones, some of them on free surfaces. That failed our check, as it did no better between like cases than predicting no change. Against 10 measured levels of dangling bonds at Si and SiC under SiO₂, HSE06 was 0.58 eV off on average (28% of the gap). That failed our check, as it did no better between like cases than predicting no change. On Si its +1/0 levels were on average 0.31 eV too low (28%), and its 0/−1 levels 0.13 eV too high (12%). On SiC those of a C adatom over a second-layer C, which may not be the measured centre, were 2.01 eV too high (62%). On the hollow site, which was tried afterwards, its +1/0 level was 0.43 eV too low (13%), and its 0/−1 level 0.92 eV too high (28%). Against 46 measured levels of main-group defects in bulk crystals, placed in the middle of such stacks' channels, HSE06 gave a value for 43, and was 0.13 eV off on average (7% of the gap). That missed our marks, but beat predicting no change between like cases. Against 24 measured levels of transition metals placed likewise, HSE06 was 0.18 eV off on average (13% of the gap). That passed our check. Against 9 measured levels in insulators, which are less surely assigned, HSE06 gave a value for 7, and was 0.54 eV off on average (8% of the insulator's calculated gap), mostly too low. That missed our marks, but beat predicting no change between like cases. Against 36 measured valence offsets at insulators, HSE06 was 0.73 eV off on average (36% of their size), mostly too low. That missed our marks, but beat predicting no change between like cases. HSE06's isotropic hyperfine couplings were a median of 22% from 9 measured ones. That missed our marks, but beat predicting no change between like cases. For Si₃N₄ on the polar faces of Al₀.₂₅Ga₀.₇₅N, the HSE06 barrier for holes from Al₀.₂₅Ga₀.₇₅N into amorphous Si₃N₄, at its (0001) face, is 0.83 eV (19% of the latter layer's calculated gap) under one laboratory's measurement. For Si₃N₄ on the polar faces of Al₀.₂₅Ga₀.₇₅N, the HSE06 barrier for electrons from Al₀.₂₅Ga₀.₇₅N into amorphous Si₃N₄, at its (0001) face, is 0.70 eV (94%) over one laboratory's measurement. At the nitride's K centre (a dangling bond on Si with three N behind it), HSE06 had the neutral's spin on that Si, as measured, at 6 of 6 sites, and the measured negative U at 2 of 6 sites (with no value at 1). The mean of its two levels was 1.22 eV too low (27% of the gap). This is no independent check. "}], "members": [{"member": "0%: a dangling bond on Ga, backed by three N, with GaN", "note": "At mid-gap HSE06 has the charge +1 when bare, and 0 with the passivant. The stack was built round an H atom at this site, so a larger passivant may have less room than one that was there as the insulator grew. In HSE06 the passivant isn't only a cap, as it also bonds to other atoms: in charge +2, +1 and 0, Si201. Such a charge's energies aren't those of one bond. Bare: In HSE06's charge −1 every held start rebonded, so that the defect left the site at which it was made, or spread into the glass. A level to a charge that stayed includes that rearrangement, which needn't be undone when the carrier returns. ", "HSE06": 5.08, "HISS": 5.22, "r²SCAN": 5.55}, {"member": "25%: a dangling bond on Ga, backed by three N, with Al₀.₂₅Ga₀.₇₅N", "note": "At mid-gap HSE06 has the charge +1 when bare, and 0 with the passivant. The stack was built round an H atom at this site, so a larger passivant may have less room than one that was there as the insulator grew. In HSE06 the passivant isn't only a cap, as it also bonds to other atoms: in charge +2, +1 and 0, Si201. Such a charge's energies aren't those of one bond. Bare: In HSE06's charge −1 every held start rebonded, so that the defect left the site at which it was made, or spread into the glass. A level to a charge that stayed includes that rearrangement, which needn't be undone when the carrier returns. ", "HSE06": 5.11, "HISS": 5.24, "r²SCAN": 5.61}], "agreement": {"margin": 0.05, "all methods": {"on_each_member's_sign": {"agree": 2, "disagree": 0}, "on_each_pair's_order": {"agree": 0, "disagree": 0, "too_close_to_tell": 1}}, "HISS against HSE06": {"on_each_member's_sign": {"agree": 2, "disagree": 0}, "on_each_pair's_order": {"agree": 0, "disagree": 0, "too_close_to_tell": 1}, "mean_difference": 0.135, "mean_absolute_difference_as_percent_of_the_mean_size": 2.6, "mean_absolute_difference_in_changes_between_members_as_percent_of_their_mean_size": null}, "r²SCAN against HSE06": {"on_each_member's_sign": {"agree": 2, "disagree": 0}, "on_each_pair's_order": {"agree": 0, "disagree": 0, "too_close_to_tell": 1}, "mean_difference": 0.485, "mean_absolute_difference_as_percent_of_the_mean_size": 9.5, "mean_absolute_difference_in_changes_between_members_as_percent_of_their_mean_size": null}}}, {"quantity": "the energy that passivation takes up, in eV, with atoms exchanged with their elements and the Fermi level at mid-gap in the material that each member names", "methods_and_checks": [{"for": ["0%: a dangling bond on Ga, backed by three N, with GaN"], "about": "Plane-wave PAW DFT, with waves that fade out about a cutoff of 510 eV and end at 561, the one k-point (¼, ¼, ¼) and 0.01 eV of Gaussian smearing. The meta-GGA r²SCAN and the screened hybrid HSE06 each relaxed all the atoms, at a fixed lattice. The learned potential PET-MAD proposed the forms. Each defect is in its lowest held charge, and a group such as OH is whole unless a note says otherwise. A layer's band edges are calculated apart, in the same functional on a k-mesh, and lined up by the potential at its inner atoms. They are the bulk material's, and lack a thin layer's confinement, though a monolayer's are those of the lone sheet. A crystal's have r²SCAN's shift from spin–orbit coupling, which nothing else has, and a glass's lie in the tails of its bands. Against 10 measured activation energies of H₂'s reaction with dangling bonds and of the H's loss, with zero-point terms, HSE06 was 0.35 eV off on average (16% of their size). That missed our marks, but beat predicting no change between like cases. The others' mean misses were: HISS 0.36 eV (17%), r²SCAN 0.39 eV (18%). At the Si and Ge of a channel, its barriers counted from H₂ in the gas were on average 0.33 eV too low (21%), and its energies to free an H atom 0.48 eV too high (18%). Some of the measured barriers count from H₂ dissolved in the oxide, which could move that first error by 0.1 eV (6%) either way. Those are all in Si, SiGe, SiC or SiO₂, and no other material's, passivant's or step's energy was checked. r²SCAN's anharmonic X–H stretches were on average 2.6% from 12 measured ones, some of them on free surfaces. That failed our check, as it did no better between like cases than predicting no change. Against 10 measured levels of dangling bonds at Si and SiC under SiO₂, HSE06 was 0.58 eV off on average (28% of the gap). That failed our check, as it did no better between like cases than predicting no change. On Si its +1/0 levels were on average 0.31 eV too low (28%), and its 0/−1 levels 0.13 eV too high (12%). On SiC those of a C adatom over a second-layer C, which may not be the measured centre, were 2.01 eV too high (62%). On the hollow site, which was tried afterwards, its +1/0 level was 0.43 eV too low (13%), and its 0/−1 level 0.92 eV too high (28%). Against 46 measured levels of main-group defects in bulk crystals, placed in the middle of such stacks' channels, HSE06 gave a value for 43, and was 0.13 eV off on average (7% of the gap). That missed our marks, but beat predicting no change between like cases. Against 24 measured levels of transition metals placed likewise, HSE06 was 0.18 eV off on average (13% of the gap). That passed our check. Against 9 measured levels in insulators, which are less surely assigned, HSE06 gave a value for 7, and was 0.54 eV off on average (8% of the insulator's calculated gap), mostly too low. That missed our marks, but beat predicting no change between like cases. Against 36 measured valence offsets at insulators, HSE06 was 0.73 eV off on average (36% of their size), mostly too low. That missed our marks, but beat predicting no change between like cases. HSE06's isotropic hyperfine couplings were a median of 22% from 9 measured ones. That missed our marks, but beat predicting no change between like cases. For Si₃N₄ on the polar faces of GaN, the HSE06 barrier for holes from amorphous Si₃N₄ into GaN, at its (0001) face, is 0.10 eV (23%) over the median of 4 laboratories' measurements, which span 1.6 eV. For Si₃N₄ on the polar faces of GaN, the HSE06 barrier for holes from GaN into amorphous Si₃N₄, at its (000-1) face, is 0.51 eV (11% of the latter layer's calculated gap) under the median of 2 laboratories' measurements. At the nitride's K centre (a dangling bond on Si with three N behind it), HSE06 had the neutral's spin on that Si, as measured, at 6 of 6 sites, and the measured negative U at 2 of 6 sites (with no value at 1). The mean of its two levels was 1.22 eV too low (27% of the gap). This is no independent check. "}, {"for": ["25%: a dangling bond on Ga, backed by three N, with Al₀.₂₅Ga₀.₇₅N"], "about": "Plane-wave PAW DFT, with waves that fade out about a cutoff of 510 eV and end at 561, the one k-point (¼, ¼, ¼) and 0.01 eV of Gaussian smearing. The meta-GGA r²SCAN and the screened hybrid HSE06 each relaxed all the atoms, at a fixed lattice. The learned potential PET-MAD proposed the forms. Each defect is in its lowest held charge, and a group such as OH is whole unless a note says otherwise. A layer's band edges are calculated apart, in the same functional on a k-mesh, and lined up by the potential at its inner atoms. They are the bulk material's, and lack a thin layer's confinement, though a monolayer's are those of the lone sheet. A crystal's have r²SCAN's shift from spin–orbit coupling, which nothing else has, and a glass's lie in the tails of its bands. Against 10 measured activation energies of H₂'s reaction with dangling bonds and of the H's loss, with zero-point terms, HSE06 was 0.35 eV off on average (16% of their size). That missed our marks, but beat predicting no change between like cases. The others' mean misses were: HISS 0.36 eV (17%), r²SCAN 0.39 eV (18%). At the Si and Ge of a channel, its barriers counted from H₂ in the gas were on average 0.33 eV too low (21%), and its energies to free an H atom 0.48 eV too high (18%). Some of the measured barriers count from H₂ dissolved in the oxide, which could move that first error by 0.1 eV (6%) either way. Those are all in Si, SiGe, SiC or SiO₂, and no other material's, passivant's or step's energy was checked. r²SCAN's anharmonic X–H stretches were on average 2.6% from 12 measured ones, some of them on free surfaces. That failed our check, as it did no better between like cases than predicting no change. Against 10 measured levels of dangling bonds at Si and SiC under SiO₂, HSE06 was 0.58 eV off on average (28% of the gap). That failed our check, as it did no better between like cases than predicting no change. On Si its +1/0 levels were on average 0.31 eV too low (28%), and its 0/−1 levels 0.13 eV too high (12%). On SiC those of a C adatom over a second-layer C, which may not be the measured centre, were 2.01 eV too high (62%). On the hollow site, which was tried afterwards, its +1/0 level was 0.43 eV too low (13%), and its 0/−1 level 0.92 eV too high (28%). Against 46 measured levels of main-group defects in bulk crystals, placed in the middle of such stacks' channels, HSE06 gave a value for 43, and was 0.13 eV off on average (7% of the gap). That missed our marks, but beat predicting no change between like cases. Against 24 measured levels of transition metals placed likewise, HSE06 was 0.18 eV off on average (13% of the gap). That passed our check. Against 9 measured levels in insulators, which are less surely assigned, HSE06 gave a value for 7, and was 0.54 eV off on average (8% of the insulator's calculated gap), mostly too low. That missed our marks, but beat predicting no change between like cases. Against 36 measured valence offsets at insulators, HSE06 was 0.73 eV off on average (36% of their size), mostly too low. That missed our marks, but beat predicting no change between like cases. HSE06's isotropic hyperfine couplings were a median of 22% from 9 measured ones. That missed our marks, but beat predicting no change between like cases. For Si₃N₄ on the polar faces of Al₀.₂₅Ga₀.₇₅N, the HSE06 barrier for holes from Al₀.₂₅Ga₀.₇₅N into amorphous Si₃N₄, at its (0001) face, is 0.83 eV (19% of the latter layer's calculated gap) under one laboratory's measurement. For Si₃N₄ on the polar faces of Al₀.₂₅Ga₀.₇₅N, the HSE06 barrier for electrons from Al₀.₂₅Ga₀.₇₅N into amorphous Si₃N₄, at its (0001) face, is 0.70 eV (94%) over one laboratory's measurement. At the nitride's K centre (a dangling bond on Si with three N behind it), HSE06 had the neutral's spin on that Si, as measured, at 6 of 6 sites, and the measured negative U at 2 of 6 sites (with no value at 1). The mean of its two levels was 1.22 eV too low (27% of the gap). This is no independent check. "}], "members": [{"member": "0%: a dangling bond on Ga, backed by three N, with GaN", "note": "At mid-gap HSE06 has the charge +1 when bare, and 0 with the passivant. The stack was built round an H atom at this site, so a larger passivant may have less room than one that was there as the insulator grew. In HSE06 the passivant isn't only a cap, as it also bonds to other atoms: in charge +2, +1 and 0, Si201. Such a charge's energies aren't those of one bond. Bare: In HSE06's charge −1 every held start rebonded, so that the defect left the site at which it was made, or spread into the glass. A level to a charge that stayed includes that rearrangement, which needn't be undone when the carrier returns. ", "HSE06": -4.3, "HISS": -4.57, "r²SCAN": -4.69}, {"member": "25%: a dangling bond on Ga, backed by three N, with Al₀.₂₅Ga₀.₇₅N", "note": "At mid-gap HSE06 has the charge +1 when bare, and 0 with the passivant. The stack was built round an H atom at this site, so a larger passivant may have less room than one that was there as the insulator grew. In HSE06 the passivant isn't only a cap, as it also bonds to other atoms: in charge +2, +1 and 0, Si201. Such a charge's energies aren't those of one bond. Bare: In HSE06's charge −1 every held start rebonded, so that the defect left the site at which it was made, or spread into the glass. A level to a charge that stayed includes that rearrangement, which needn't be undone when the carrier returns. ", "HSE06": -4.33, "HISS": -4.6, "r²SCAN": -4.75}], "agreement": {"margin": 0.05, "all methods": {"on_each_member's_sign": {"agree": 2, "disagree": 0}, "on_each_pair's_order": {"agree": 0, "disagree": 0, "too_close_to_tell": 1}}, "HISS against HSE06": {"on_each_member's_sign": {"agree": 2, "disagree": 0}, "on_each_pair's_order": {"agree": 0, "disagree": 0, "too_close_to_tell": 1}, "mean_difference": -0.27, "mean_absolute_difference_as_percent_of_the_mean_size": 6.3, "mean_absolute_difference_in_changes_between_members_as_percent_of_their_mean_size": null}, "r²SCAN against HSE06": {"on_each_member's_sign": {"agree": 2, "disagree": 0}, "on_each_pair's_order": {"agree": 0, "disagree": 0, "too_close_to_tell": 1}, "mean_difference": -0.405, "mean_absolute_difference_as_percent_of_the_mean_size": 9.4, "mean_absolute_difference_in_changes_between_members_as_percent_of_their_mean_size": null}}}]}